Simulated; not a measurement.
{"material": "amorphous SiO₂/largely crystalline HfO₂ with an oxide layer of 75% Ce and 25% Tc", "family": "dipole layers between amorphous silica and largely crystalline hafnia", "design": {"dopant": "Ce", "codopant": "Tc", "share": 25}, "added_cations_1e14_per_cm2": {"Ce": 5.44, "Tc": 1.81}, "method": "Learned potentials made this structure. NEP89 quenched the two films, and PET-MAD relaxed them, and then, with every mass set to 25 u, melted the middle of the stack at 5000 K, held it at 3200 K for 4.5 ps, cooled it to 1400 K in 9 ps and then to 100 K, and relaxed it. r²SCAN at 500 eV (PAW, Γ point, dipole correction) then relaxed it for up to 12 steps, towards 0.12 eV/Å. Atoms tagged 0 stayed where the potentials put them, and those tagged 2 moved as one body. The undoped stacks' and crystalline oxides' values were calculated beforehand in the DFT code, with the same PAW files. A threshold shift is the vacuum step of a blank, which is the same stack with a layer of HfO₂, less this stack's. In trials with Tc alone, no chain of bonds joined the silica to the hafnia in 8 of 11 cells. The shift of such a cell is that of two separate faces with the oxide between them, and not of a bonded gate stack.", "check_against_measurements": "This method missed its check: for six elements, differences between mean shifts were 0.32 V off, where 0.25 was allowed and predicting no change gives 0.44. That supports a large change's direction, and not its size. The other quantities are unchecked. No measured shift was compared for Ce. No measured shift was compared for Tc.", "limits": "There is no silicon channel, gate metal or fixed charge, and the layer was put at the interface by hand. The potentials have no explicit long-range electrostatics. PET-MAD's energies favour large dipoles more than r²SCAN's do, so it probably exaggerates differences between layers. The slab's free faces can set its gap. The melt's height is fixed by an assumed volume for each oxide, which the added thickness mostly repeats.", "note": "This is one small glass. Its step scatters from glass to glass by 0.6 to 1.2 V, depending on the layer, so only the mean of many is a prediction. A state's shares are as the DFT code divides it among the atoms, and another division would give other shares.", "zero_of_the_shifts": "The blank only adds HfO₂ to HfO₂, which should shift nothing, yet its vacuum step lies 0.26 ± 0.05 V from that of the stack with no layer, for an unknown cause. So the zero of these shifts is unsure by about that much, and those from the blank were mostly more negative than the measured ones.", "threshold_shift_of_all_cells_V": {"mean": -0.52, "standard_error": 0.061, "cells": 114, "mean_from_the_stack_with_no_layer": -0.253}, "left_out_of_the_mean_because": "the gap was under 0.2 eV", "r2SCAN": {"vacuum_step_hafnia_less_silica_eV": -2.478, "slab_gap_eV": 0.039, "highest_filled_state_shares": {"O": 0.78, "Si": 0.02, "Hf": 0.01, "Ce": 0.1, "Tc": 0.09}, "lowest_empty_state_shares": {"O": 0.52, "Si": 0.0, "Hf": 0.03, "Ce": 0.03, "Tc": 0.42}, "threshold_shift_V": 0.617, "largest_force_left_eV_per_angstrom": 0.317, "dopants": {"Ce": {"effective_coordination_number": 4.09, "oxygen_bond_angstrom": 2.153, "share_of_its_oxygens_on_Si": 0.38, "share_of_its_oxygens_on_Hf": 0.54}, "Tc": {"effective_coordination_number": 5.32, "oxygen_bond_angstrom": 1.861, "share_of_its_oxygens_on_Si": 0.0, "share_of_its_oxygens_on_Hf": 1.0}}, "Si_O_Si_bridges": 40, "oxygens_on_one_Si": 15, "O_O_bonds": 0}, "structure_from_the_learned_potentials": {"cell_angstrom": [10.5, 10.5, 30.0], "elements": "O O O O Si O Si O O O O O Si O O Si Si Si O Si Si O O O Si O Si O O Si O O O Si O O O O O Si Si O O Si O O O O O Si Si O O O O O O Si Si O Si O O O Si Si O O Si O O Si O Hf Hf O O O O O O O O O O O O Hf O O Hf Hf O O O Hf Hf O O Hf O Hf Hf O Hf Hf Hf Hf O O Hf O Hf O O O O O O O O O O Hf O O O O Hf Hf Hf Hf O O O O Hf O Hf O O Hf O O O O O O O Ce O Ce Ce Tc O O Tc Ce O O O O O O Ce O O Ce O O O", "tags": "010011110010000101000110111100010010000011101100100010111111000110101101212112222211122112221222111211121121112222121111211121222112122222212111111111111111111111111111111", "positions_angstrom": [[7.958, 3.794, 7.562], [6.152, 8.359, 9.931], [5.118, 6.359, 5.262], [9.864, 5.05, 6.011], [2.927, 9.656, 9.489], [0.929, 2.797, 9.749], [3.511, 5.17, 10.392], [10.222, 7.431, 14.675], [9.252, 0.925, 7.714], [0.346, 1.408, 5.581], [4.398, 4.292, 11.446], [6.62, 9.999, 7.576], [1.799, 3.466, 8.525], [5.679, 4.941, 7.351], [5.818, 0.955, 5.403], [1.24, 7.593, 14.11], [1.825, 1.175, 6.258], [5.665, 7.13, 10.922], [1.164, 7.209, 6.469], [4.845, 2.131, 5.954], [5.746, 4.946, 5.718], [6.748, 3.122, 12.15], [4.519, 6.391, 10.008], [1.703, 10.051, 6.264], [1.077, 1.269, 10.366], [8.653, 0.746, 13.068], [8.379, 5.642, 11.481], [8.519, 5.817, 13.061], [5.318, 7.782, 7.592], [0.31, 5.913, 7.043], [3.46, 8.271, 5.917], [6.241, 3.584, 9.613], [8.858, 8.914, 8.743], [5.643, 9.071, 8.525], [5.492, 7.475, 12.46], [2.117, 8.838, 8.342], [7.311, 4.863, 5.254], [4.976, 3.59, 5.202], [1.847, 2.175, 7.546], [2.095, 8.552, 6.744], [9.568, 7.56, 9.335], [3.08, 0.813, 15.841], [8.097, 0.802, 10.076], [9.296, 1.217, 6.084], [9.512, 9.867, 15.488], [3.138, 4.106, 9.212], [4.357, 10.012, 8.843], [9.771, 6.56, 8.068], [8.684, 6.927, 10.528], [6.4, 3.652, 8.035], [5.002, 7.804, 5.992], [8.697, 2.614, 5.508], [0.516, 7.74, 10.008], [8.28, 0.032, 5.535], [4.752, 9.104, 15.013], [0.078, 0.17, 9.709], [2.211, 5.957, 10.969], [9.085, 0.047, 9.071], [9.266, 8.305, 15.725], [1.143, 7.876, 12.509], [6.719, 10.214, 5.939], [3.318, 1.574, 5.68], [5.481, 2.404, 7.464], [0.792, 1.331, 11.933], [1.886, 1.911, 16.165], [8.514, 4.124, 6.066], [2.506, 0.634, 9.957], [6.064, 8.851, 5.314], [5.974, 4.036, 11.144], [7.342, 0.961, 15.549], [1.253, 4.799, 7.776], [1.7, 7.507, 11.056], [6.164, 2.433, 22.974], [8.722, 9.392, 20.622], [7.629, 2.431, 24.367], [4.745, 0.666, 21.146], [4.761, 5.861, 19.181], [0.911, 5.934, 22.978], [0.912, 9.438, 22.974], [0.914, 2.437, 22.984], [8.887, 9.447, 22.777], [3.676, 7.687, 24.733], [10.07, 0.796, 21.085], [9.984, 7.621, 21.064], [2.135, 2.813, 19.273], [6.482, 4.179, 24.796], [3.639, 9.448, 22.778], [6.098, 0.583, 19.506], [9.793, 7.802, 17.198], [3.674, 4.185, 24.744], [5.052, 7.682, 23.268], [7.634, 5.93, 24.366], [2.349, 7.189, 17.127], [1.237, 7.686, 24.786], [8.89, 2.434, 22.785], [5.046, 0.684, 23.266], [6.984, 2.172, 16.953], [7.73, 1.818, 18.779], [2.285, 0.732, 20.766], [10.296, 0.686, 23.269], [3.758, 0.87, 12.725], [9.191, 1.302, 14.877], [6.051, 7.752, 19.298], [6.487, 7.681, 24.792], [3.34, 5.989, 20.69], [0.873, 0.714, 19.252], [7.634, 9.435, 24.363], [2.541, 5.436, 16.059], [7.516, 7.664, 20.855], [9.984, 4.178, 21.199], [2.384, 5.934, 24.363], [6.161, 9.433, 22.978], [2.382, 2.435, 24.372], [8.921, 4.185, 24.74], [8.584, 3.116, 16.125], [1.23, 0.684, 24.796], [7.536, 0.657, 21.018], [10.133, 9.618, 19.191], [10.245, 2.721, 19.28], [9.449, 3.139, 13.668], [8.921, 0.683, 24.742], [7.389, 4.034, 20.616], [4.722, 4.315, 21.087], [8.712, 6.013, 20.66], [6.478, 0.684, 24.792], [7.282, 9.404, 19.132], [3.672, 0.686, 24.74], [1.233, 4.188, 24.798], [10.299, 7.686, 23.264], [8.681, 2.301, 20.618], [3.29, 9.43, 20.626], [10.298, 4.183, 23.272], [5.203, 2.559, 19.57], [8.888, 5.936, 22.78], [8.926, 7.688, 24.734], [3.641, 5.931, 22.78], [2.383, 9.438, 24.362], [3.639, 2.438, 22.786], [5.046, 4.18, 23.272], [0.411, 5.082, 16.233], [6.163, 5.929, 22.981], [3.535, 2.438, 20.718], [4.758, 7.624, 21.073], [2.236, 7.676, 20.559], [7.817, 7.586, 15.47], [2.518, 3.409, 16.233], [5.459, 7.943, 17.311], [4.475, 5.83, 15.477], [7.192, 5.938, 19.16], [5.749, 7.313, 14.826], [5.512, 0.804, 17.552], [4.056, 9.566, 16.906], [8.758, 2.226, 11.708], [0.87, 4.149, 19.78], [1.966, 8.894, 14.714], [2.86, 8.634, 10.758], [5.973, 4.433, 19.401], [0.85, 7.646, 18.568], [4.742, 9.445, 19.267], [1.032, 1.357, 17.416], [2.084, 4.26, 21.241], [1.94, 6.152, 14.314], [2.066, 5.396, 19.056], [6.054, 3.992, 17.728], [2.282, 0.262, 13.542], [8.977, 4.276, 10.903], [2.218, 9.647, 18.76], [9.496, 4.876, 14.89], [10.162, 5.543, 19.22], [0.86, 1.655, 14.898], [6.672, 5.638, 11.111]]}, "structure_after_r2SCAN": {"cell_angstrom": [10.5, 10.5, 30.0], "elements": "O O O O Si O Si O O O O O Si O O Si Si Si O Si Si O O O Si O Si O O Si O O O Si O O O O O Si Si O O Si O O O O O Si Si O O O O O O Si Si O Si O O O Si Si O O Si O O Si O Hf Hf O O O O O O O O O O O O Hf O O Hf Hf O O O Hf Hf O O Hf O Hf Hf O Hf Hf Hf Hf O O Hf O Hf O O O O O O O O O O Hf O O O O Hf Hf Hf Hf O O O O Hf O Hf O O Hf O O O O O O O Ce O Ce Ce Tc O O Tc Ce O O O O O O Ce O O Ce O O O", "tags": "010011110010000101000110111100010010000011101100100010111111000110101101212112222211122112221222111211121121112222121111211121222112122222212111111111111111111111111111111", "positions_angstrom": [[7.958, 3.794, 7.562], [6.135, 8.369, 9.932], [5.118, 6.359, 5.262], [9.864, 5.05, 6.011], [2.928, 9.652, 9.478], [0.933, 2.809, 9.763], [3.465, 5.188, 10.356], [10.085, 7.438, 14.427], [9.252, 0.925, 7.714], [0.346, 1.408, 5.581], [4.352, 4.349, 11.436], [6.62, 9.999, 7.576], [1.799, 3.466, 8.525], [5.679, 4.941, 7.351], [5.818, 0.955, 5.403], [1.172, 7.531, 14.08], [1.825, 1.175, 6.258], [5.58, 7.139, 10.853], [1.164, 7.209, 6.469], [4.845, 2.131, 5.954], [5.746, 4.946, 5.718], [6.695, 3.244, 12.172], [4.454, 6.402, 9.921], [1.703, 10.051, 6.264], [1.008, 1.291, 10.396], [8.288, 0.942, 13.034], [8.3, 5.692, 11.406], [8.379, 5.856, 12.992], [5.318, 7.782, 7.592], [0.31, 5.913, 7.043], [3.46, 8.271, 5.917], [6.233, 3.58, 9.623], [8.858, 8.914, 8.743], [5.643, 9.071, 8.525], [5.31, 7.454, 12.384], [2.117, 8.838, 8.342], [7.311, 4.863, 5.254], [4.976, 3.59, 5.202], [1.847, 2.175, 7.546], [2.095, 8.552, 6.744], [9.573, 7.572, 9.324], [2.69, 0.774, 15.908], [7.888, 0.759, 9.959], [9.296, 1.217, 6.084], [9.794, 9.989, 14.772], [3.141, 4.099, 9.198], [4.357, 10.012, 8.843], [9.771, 6.56, 8.068], [8.659, 6.987, 10.512], [6.4, 3.652, 8.035], [5.002, 7.804, 5.992], [8.697, 2.614, 5.508], [0.499, 7.792, 10.042], [8.28, 0.032, 5.535], [4.542, 9.132, 14.894], [-0.11, 0.274, 9.829], [2.166, 5.961, 10.956], [8.985, 0.042, 9.042], [9.19, 8.569, 15.248], [1.28, 7.956, 12.523], [6.719, 10.214, 5.939], [3.318, 1.574, 5.68], [5.481, 2.404, 7.464], [0.697, 1.345, 11.963], [1.634, 1.998, 16.182], [8.514, 4.124, 6.066], [2.403, 0.58, 9.992], [6.064, 8.851, 5.314], [5.918, 4.1, 11.12], [7.76, 0.636, 15.957], [1.253, 4.799, 7.776], [1.72, 7.529, 11.036], [5.583, 2.532, 22.852], [8.208, 9.518, 20.504], [7.047, 2.53, 24.244], [4.234, 0.783, 20.965], [4.201, 5.735, 18.932], [0.33, 6.033, 22.855], [0.33, 9.537, 22.852], [0.332, 2.536, 22.862], [8.305, 9.546, 22.654], [3.094, 7.786, 24.611], [9.556, 0.917, 20.938], [9.446, 7.713, 20.984], [1.626, 2.897, 19.244], [5.9, 4.278, 24.674], [3.057, 9.547, 22.655], [5.617, 0.676, 19.262], [9.604, 8.238, 16.81], [3.092, 4.284, 24.621], [4.47, 7.781, 23.145], [7.052, 6.029, 24.243], [2.197, 7.277, 17.203], [0.655, 7.785, 24.664], [8.308, 2.533, 22.662], [4.464, 0.783, 23.144], [6.857, 2.066, 16.757], [7.356, 1.919, 18.68], [1.77, 0.779, 20.652], [9.714, 0.786, 23.146], [3.517, 1.105, 13.016], [9.147, 1.452, 14.709], [5.599, 7.895, 19.126], [5.905, 7.78, 24.67], [2.824, 6.097, 20.554], [0.385, 0.735, 19.127], [7.052, 9.534, 24.241], [2.326, 5.466, 16.12], [7.006, 7.808, 20.735], [9.391, 4.253, 21.068], [1.802, 6.033, 24.241], [5.579, 9.532, 22.855], [1.801, 2.534, 24.249], [8.34, 4.284, 24.618], [8.212, 3.208, 15.733], [0.648, 0.783, 24.673], [6.994, 0.778, 20.875], [9.644, 9.662, 19.105], [9.74, 2.924, 19.087], [9.478, 3.217, 13.461], [8.339, 0.782, 24.619], [6.795, 4.066, 20.472], [4.12, 4.371, 20.998], [8.189, 6.155, 20.578], [5.897, 0.783, 24.67], [6.812, 9.522, 18.983], [3.09, 0.786, 24.617], [0.651, 4.287, 24.676], [9.717, 7.786, 23.142], [8.178, 2.39, 20.499], [2.79, 9.487, 20.448], [9.716, 4.282, 23.15], [4.678, 2.702, 19.35], [8.307, 6.035, 22.658], [8.344, 7.787, 24.611], [3.059, 6.03, 22.658], [1.801, 9.537, 24.239], [3.057, 2.538, 22.663], [4.464, 4.279, 23.149], [0.215, 5.305, 16.36], [5.581, 6.028, 22.859], [3.045, 2.473, 20.615], [4.225, 7.659, 20.888], [1.721, 7.735, 20.385], [7.658, 8.083, 15.052], [2.344, 3.447, 16.375], [5.198, 7.91, 17.2], [4.177, 6.001, 15.457], [6.645, 6.021, 19.122], [5.622, 7.369, 14.649], [5.231, 0.978, 17.331], [3.497, 9.32, 16.645], [8.596, 2.263, 11.514], [0.343, 4.267, 19.675], [1.911, 8.708, 14.885], [2.914, 8.601, 10.719], [5.467, 4.455, 19.219], [0.395, 7.709, 18.305], [4.254, 9.534, 19.079], [0.59, 1.484, 17.321], [1.398, 4.441, 21.159], [1.677, 6.003, 14.296], [1.584, 5.412, 18.897], [5.856, 4.027, 17.616], [2.014, 0.295, 13.557], [8.896, 4.352, 10.791], [1.709, 9.718, 18.633], [9.493, 4.892, 14.702], [9.664, 5.684, 19.152], [0.715, 1.928, 14.832], [6.601, 5.704, 11.03]]}, "run_times": ["melt and quench of 2 cells with the learned potential PET-MAD, 64 runs (171 atoms): 2,659 to 7,281 s each on 4 vCPUs (AMD EPYC, Intel Xeon).", "r²SCAN relaxation, 127 runs (171 atoms): 703 to 15,956 s each on 16 vCPUs (AMD EPYC, Intel Xeon).", "HSE06 single point, 4 runs (171 atoms): 905 to 3,491 s each on 16 vCPUs (AMD EPYC, Intel Xeon).", "r²SCAN relaxation, with no result as it passed its time limit: 21,604 s on 16 vCPUs (AMD EPYC)."]}